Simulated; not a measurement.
{"material": "amorphous As₂₁Sb₁₆Se₅₀Te₁₃", "family": "infrared chalcogenide glasses", "design": {"base": "Se", "second": "Te", "second_percent": 13, "third": "Sb", "third_percent": 16, "fourth": "As", "fourth_percent": 21}, "nominal_atomic_percent": {"As": 21.0, "Sb": 16.0, "Se": 50.0, "Te": 13.0}, "method": "One cell of this glass. A learned potential (a NEP) made a melt of about 100 atoms at 1400 K. The DFT code then cooled it on r²SCAN+rVV10's own forces, from 1200 to 300 K at 14 K/ps under 0.3 GPa, at Γ, with large-core PAW datasets, a cutoff of 300 eV, a smearing of 0.15 eV, steps of 10 fs and a loose convergence of the electrons. It then relaxed the atoms and the volume at 0 K, with its usual datasets. One cell's values scatter about the glass's. The load was chosen to bring six trial glasses near their measured densities when a learned potential cooled them. So fast a quench leaves more disorder than a real glass has, and the composition may really crystallise or unmix. The DFT code calculated the cells in r²SCAN+rVV10 at Γ, without spin. A cell counts as relaxed if no force is over 0.15 eV/Å. A learned potential proposes how the ions follow a strain or a field, and directions in which it slides are pinned. That can leave one cell's modulus a fifth too high. The moduli are Voigt's averages, an upper bound. Neighbours are counted within 0.4 Å of the sum of their covalent radii but not across four-membered rings, and their means are over the atoms. The mean bond length averages each kind of bond's median. The formation energy is from the elements' crystals, in the same build and at the same cutoff but on their own k-meshes, with no correction. The electrons' responses are plain r²SCAN's. ε∞ and the Born charges are by perturbation theory, on a shifted 2×2×2 mesh. The spectrum is the DFT code's, of independent electrons on a 2×2×2 mesh, with the empty bands raised by HSE06's shift. Tauc's line is fitted where α is 100,000 to 400,000 per cm. The index is at 1550 nm, from that spectrum alone. The index leaves out the defects' absorption, below the Tauc gap or under 0.25 eV in r²SCAN. From that cut up to the foot of the range of Tauc's fit, or to 0.2 eV above the cut if that is higher, ε₂ is capped by a curve of Tauc's form, (1 − cut/E)², which is scaled to meet the spectrum there, so that ε₂ falls to zero with no step. That shape is a choice. The cut, and the share of ε₂ that the cap keeps, are the whole glass's. A nearly gapless cell's index can be a fifth from the others'. In plain r²SCAN this cell's gap is 1.05 eV at Γ, but 0.89 eV on the spectrum's mesh, so a gap at Γ overstates its band gap.", "check_against_measurements": "None of these values has been checked against measurements.", "atoms_in_the_cell": {"As": 20, "Sb": 16, "Se": 49, "Te": 13}, "density_g_per_cm3": 4.795, "youngs_modulus_gpa": null, "mean_coordination": 2.388, "mean_bond_length_angstrom": 2.549, "formation_energy_ev_per_atom": -0.053, "static_dielectric_constant": 16.525, "refractive_index": 3.109, "tauc_gap_ev": 1.203, "bulk_modulus_gpa": null, "shear_modulus_gpa": null, "electronic_dielectric_constant": 9.65, "hse06_gap_between_levels_at_gamma_ev": 1.437, "failures": [], "structure_relaxed_by_dft": {"cubic_cell_side_angstrom": 14.594, "positions_angstrom": {"As": [[3.775, 8.139, 13.314], [2.453, 11.882, 9.935], [12.412, 6.764, 3.403], [4.328, 7.334, 3.938], [7.508, 10.116, 9.206], [10.721, 8.486, 13.609], [5.017, 6.011, 13.051], [11.345, 10.994, 5.499], [6.711, 9.42, 11.51], [4.544, 0.293, 12.841], [3.147, 3.028, 10.921], [11.742, 1.608, 11.195], [8.973, 0.914, 1.072], [8.432, 7.085, 7.585], [9.493, 1.259, 8.027], [9.295, 7.918, 3.749], [0.545, 10.265, 9.657], [5.578, 4.024, 3.961], [6.521, 1.484, 6.058], [14.584, 12.492, 14.205]], "Sb": [[0.969, 1.5, 11.41], [13.217, 9.261, 13.07], [4.2, 11.01, 4.823], [3.699, 5.138, 7.717], [13.035, 12.805, 8.05], [13.035, 3.9, 4.39], [11.195, 8.188, 9.603], [1.889, 9.528, 1.6], [13.491, 1.577, 14.526], [10.772, 0.226, 4.923], [7.365, 4.579, 7.566], [13.807, 4.473, 8.277], [6.694, 14.255, 2.6], [7.334, 5.582, 1.957], [1.413, 5.843, 2.033], [9.513, 11.457, 1.954]], "Se": [[4.59, 1.103, 10.586], [1.665, 10.813, 13.896], [3.067, 8.706, 5.446], [7.535, 8.147, 2.033], [12.618, 11.168, 0.117], [6.101, 6.187, 5.233], [4.396, 2.546, 5.51], [1.446, 13.804, 8.771], [0.117, 3.623, 2.385], [10.646, 11.632, 7.716], [0.16, 7.405, 3.688], [10.16, 2.988, 12.44], [0.21, 6.879, 8.024], [5.181, 2.479, 13.679], [0.215, 3.302, 6.148], [2.152, 12.625, 5.113], [12.622, 6.62, 11.12], [14.475, 7.412, 14.513], [11.569, 5.473, 7.213], [11.296, 8.759, 2.519], [9.659, 5.577, 3.525], [4.723, 5.734, 0.811], [8.264, 5.085, 14.173], [6.485, 13.841, 5.157], [9.188, 11.457, 4.567], [4.32, 9.302, 11.23], [12.309, 14.561, 12.817], [6.583, 11.472, 12.773], [8.246, 0.139, 13.519], [10.957, 6.259, 12.775], [7.268, 6.927, 13.058], [4.024, 10.909, 2.228], [2.289, 3.12, 8.673], [10.33, 9.75, 11.55], [12.154, 1.677, 3.264], [2.951, 5.36, 4.163], [14.443, 3.354, 12.933], [14.409, 10.65, 7.402], [6.959, 11.793, 1.897], [7.695, 2.698, 4.343], [10.584, 13.89, 1.776], [8.986, 6.901, 9.918], [12.637, 12.97, 4.868], [0.169, 10.84, 3.012], [11.62, 1.596, 6.973], [2.147, 0.107, 13.245], [3.805, 10.917, 8.198], [5.609, 4.921, 9.44], [6.434, 8.447, 7.842]], "Te": [[3.019, 14.273, 6.833], [10.981, 2.901, 0.29], [9.412, 3.572, 9.275], [1.493, 7.006, 12.493], [10.2, 14.386, 10.073], [0.536, 13.175, 2.078], [9.026, 12.318, 13.137], [13.608, 12.072, 10.778], [3.993, 14.315, 1.799], [6.008, 12.137, 8.574], [2.42, 7.095, 9.308], [12.064, 7.608, 5.897], [4.078, 2.476, 1.401]]}}, "notes_on_the_results": {"why_null": "Values of youngs_modulus_gpa, bulk_modulus_gpa and shear_modulus_gpa that aren't known to be sound are left out."}, "run_times": ["melt and quench on a learned NEP in LAMMPS, and an anneal on PET-MAD-S 1.6, of which only 4 hot melts are used here, 6 runs (98 to 102 atoms): 651 to 2,296 s each on 4 vCPUs (AMD EPYC, Intel Xeon).", "r²SCAN+rVV10 dynamics in the DFT code, for one of a quench's four stages, 16 runs (98 to 102 atoms): 183 to 282 s each on one H100.", "r²SCAN+rVV10 relaxation, 4 runs (98 to 102 atoms): 214 to 283 s each on 8 vCPUs (AMD EPYC, Intel Xeon).", "r²SCAN optical spectrum and HSE06 levels in the DFT code, 4 runs (98 to 102 atoms): 244 to 441 s each on 16 vCPUs (Intel Xeon).", "r²SCAN+rVV10 elastic constants in the DFT code, with the ions' moves proposed by the learned potential PET-MAD-S 1.6, 4 runs (98 to 102 atoms): 253 to 553 s each on 16 vCPUs (AMD EPYC, Intel Xeon).", "r²SCAN response to a field in the DFT code, 4 runs (98 to 102 atoms): 23 to 27 s each on one H100.", "r²SCAN+rVV10 force constants in the DFT code, along moves proposed by the learned potential PET-MAD-S 1.6, 4 runs (98 to 102 atoms): 126 to 389 s each on 16 vCPUs (AMD EPYC, Intel Xeon)."]}